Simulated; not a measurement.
{"reaction": "TeI → Te + I", "what": "Loss of I from tellurium monoiodide as a radical, in the gas", "about": "Each species is calculated as one uncharged molecule in vacuum, in its lowest form found, whatever its form in a real solid, liquid or vapour. Molecules are chosen to fill series, and some have never been made.", "series": ["Loss of I from MI as a radical, in the gas", "Loss of X from TeX as a radical, in the gas"], "method": {"program": "The DFT code, in Gaussian basis sets, with all electrons and scalar relativity (X2C).", "structures": "Shapes, conformers and spins were searched with the learned potential OrbMol-v2. The lowest few of each spin were then relaxed in PBE0-D3(BJ), which also gave the harmonic vibrations. That used x2c-TZVPPall on C and H, and the energies' basis on other atoms.", "energies": "Single points on those structures, each with a search for lower electronic states, in x2c-TZVPPall (quadruple zeta from K on) with added diffuse functions, and with no counterpoise correction. Open shells are unrestricted, and so is a singlet where that lowers it. Each species has the spin that is lowest in ωB97M-V, which is the main method. ωB97M(2) is a double hybrid.", "CCSD(T)": "On restricted Hartree–Fock orbitals, in x2c-TZVPPall, plus MP2's change on going to x2c-QZVPPall with added diffuse functions. Hf to Hg instead have cc-pwCVTZ-PP and cc-pwCVQZ-PP, with core potentials. The valence is correlated, with any shells just under it, and the rest is frozen. It isn't extrapolated to a complete basis.", "thermal_terms": "An ideal gas at 1 bar, of rigid rotors with PBE0-D3(BJ)'s unscaled harmonic vibrations. The entropy of modes under about 100 cm⁻¹ is damped by Grimme's formula. Only one conformer counts, so entropies and free energies of floppy molecules are rough. All the methods share these terms, and the spin–orbit shift.", "charges_and_bond_orders": "Intrinsic charges and spin populations come from the DFT code's own form of intrinsic atomic orbitals, and bond orders are Wiberg–Mayer indices in similar orbitals.", "spin_orbit_coupling": "Only degenerate radicals' first-order lowering is counted, from their PBE0 orbitals, or for a free atom from the DFT code's built-in PBE atom."}, "check_against_measurements": "On 36 measured main-group bond enthalpies (nearly all to H, halogens or alkyls, and none of them to Ga or In), ωB97M-V is off by a mean of 10 kJ/mol (3.1%), and passes the marks that were set beforehand. Its changes between like molecules are 18% off, and 40 of the 40 clear ones have the right sign. The other methods' mean errors are PBE0-D3(BJ) 4.7% on 39, r²SCAN-D4 5.4% on 39, ωB97M(2) 3.3%, CCSD(T) 3.3% on 38. Cases that the two ωB97M functionals were probably fitted to don't count for those.", "check_of_the_search": "Of 139 random reactions that were searched again, with 2.5 times the effort and other random starts, 0 of 263 species and 2 of 32 saddles came out over 4 kJ/mol lower. The largest fall in a barrier was 41 kJ/mol (13%). The reaction enthalpies moved by a mean of 0.1 kJ/mol (0.04%). That leaves out 1 whose repeat hadn't ended.", "doubts": ["TeI has a degenerate ground state, whose spin–orbit lowering (about 25 kJ/mol to first order) is treated only roughly, and may be missed in part or wholly. Every method shares that error.", "Te has a degenerate ground state, whose spin–orbit lowering (about 27 kJ/mol to first order) is treated only roughly, and may be missed in part or wholly. Every method shares that error."], "products_less_reactants": {"enthalpy_at_298_K_kJ_per_mol": {"ωB97M-V": 166.0, "PBE0-D3(BJ)": 189.8, "r²SCAN-D4": 186.4, "ωB97M(2)": 178.0, "CCSD(T)": 171.9}, "agreement": "The 5 values agree on its sign. They span 24 kJ/mol, or 14% of ωB97M-V's.", "its_parts_kJ_per_mol": {"ωB97M-V electronic energy": 198.4, "spin–orbit shift": -33.4, "PBE0-D3(BJ) zero-point energy": -1.3, "heating to 298 K": 2.3}, "PBE0-D3(BJ)_entropy_at_298_K_J_per_mol_K": 92, "ωB97M-V_Gibbs_energy_at_1_bar_kJ_per_mol": {"298 K": 139, "500 K": 120, "700 K": 101}, "D3(BJ)_dispersion's_part_of_PBE0's_value_kJ_per_mol": 4.9}, "the_broken_bond_in_PBE0-D3(BJ)": {"ligand": "I", "distances_Å": {"Te–I": 2.644}, "bond_order": 1.2, "relaxed_force_constant_N_per_m": 190, "ligand's_intrinsic_charge_e": -0.04, "ligand's_Bader_charge_e": -0.16, "electronic_energy_to_part_the_unrelaxed_fragments_kJ_per_mol": 221, "their_relaxation_afterwards_kJ_per_mol": {"the rest": 0, "the ligand": 0}}, "ceilings_on_the_rate": {"method": "A rough ceiling, as no path was searched: the equilibrium constant, times the rate at which the two products would rejoin if every collision of hard spheres 5 Å across did so, and at most kT/h. A barrier to rejoining, a change of spin or the need to line up makes the real rate lower, perhaps by powers of ten. It's the forward rate alone, in the high-pressure limit, so a small molecule at a reactor's pressure can be far slower, and a surface far faster. The rates aren't checked against measurements, and an error of 10 kJ/mol changes one 8-fold at 300 °C. The methods share their entropies, whose error can be tenfold too, and isn't in the spread.", "200 °C": {"log10_of_the_rate_per_s": {"ωB97M-V": -3.8, "PBE0-D3(BJ)": -6.4, "r²SCAN-D4": -6.1, "ωB97M(2)": -5.1, "CCSD(T)": -4.5}, "spread_across_methods_in_powers_of_ten": 2.6, "in_ωB97M-V": {"set_by": "the products' parting", "ΔH_kJ_per_mol": 167, "log10_of_the_prefactor_of_exp(−ΔH/RT)_per_s": 14.6}}, "300 °C": {"log10_of_the_rate_per_s": {"ωB97M-V": -0.6, "PBE0-D3(BJ)": -2.8, "r²SCAN-D4": -2.5, "ωB97M(2)": -1.7, "CCSD(T)": -1.2}, "spread_across_methods_in_powers_of_ten": 2.2, "in_ωB97M-V": {"set_by": "the products' parting", "ΔH_kJ_per_mol": 167, "log10_of_the_prefactor_of_exp(−ΔH/RT)_per_s": 14.6}}, "400 °C": {"log10_of_the_rate_per_s": {"ωB97M-V": 1.6, "PBE0-D3(BJ)": -0.3, "r²SCAN-D4": 0.0, "ωB97M(2)": 0.7, "CCSD(T)": 1.1}, "spread_across_methods_in_powers_of_ten": 1.8, "in_ωB97M-V": {"set_by": "the products' parting", "ΔH_kJ_per_mol": 168, "log10_of_the_prefactor_of_exp(−ΔH/RT)_per_s": 14.6}}}, "species": [{"species": "TeI", "name": "tellurium monoiodide", "formula": "ITe", "spin": "doublet", "⟨S²⟩_in_ωB97M-V": 0.754, "starts_relaxed": {"by the learned potential": 8, "by DFT, until clearly higher": 1}, "in_PBE0-D3(BJ)": {"bonds_to_the_centre": [{"ligand": "I", "count": 1, "distances_Å": {"Te–I": 2.644}, "bond_order": 1.2, "relaxed_force_constant_N_per_m": 190, "ligand's_intrinsic_charge_e": -0.04}], "centre's_charge_e": {"intrinsic": 0.04, "Bader": 0.16}, "centre's_intrinsic_spin_population": 0.89, "dipole_moment_D": 0.36, "highest_filled_level_eV": -6.23, "orbital_gap_eV": 1.95, "zero_point_energy_kJ_per_mol": 1.3, "entropy_at_298_K_J_per_mol_K": 272, "strongest_harmonic_infrared_bands_[cm⁻¹,km/mol]": [[225, 5]], "atoms_Å": "Te 0.000 0.000 0.000; I -0.051 -2.419 1.068"}}, {"species": "Te", "name": "tellurium atom", "formula": "Te", "spin": "triplet", "⟨S²⟩_in_ωB97M-V": 2.003, "spins_tried": ["singlet", "triplet"], "electronic_energies_of_other_low_spins_over_this_one_kJ_per_mol": {"broken-symmetry singlet (a mixture of spins, with ⟨S²⟩ = 1.01 in ωB97M-V)": {"ωB97M-V": 29.7, "PBE0-D3(BJ)": 32.4, "r²SCAN-D4": 31.2, "ωB97M(2)": 35.5}}, "in_PBE0-D3(BJ)": {"centre's_intrinsic_spin_population": 2.0, "dipole_moment_D": 0.0, "highest_filled_level_eV": -6.29, "orbital_gap_eV": 2.26, "zero_point_energy_kJ_per_mol": 0.0, "entropy_at_298_K_J_per_mol_K": 183, "atoms_Å": "Te 0.000 0.000 0.000"}}, {"species": "I", "name": "iodine atom", "formula": "I", "smiles": "[I]", "spin": "doublet", "⟨S²⟩_in_ωB97M-V": 0.753}], "run_times": ["search over shapes, conformers and spins, with the learned potential OrbMol-v2 (2 atoms): 9 s on 4 vCPUs (AMD EPYC).", "PBE0-D3(BJ) relaxations and vibrations, in the DFT code, 3 runs (1 to 2 atoms): 6 to 118 s each on 4 vCPUs (AMD EPYC).", "single points in four functionals, with PBE0's charges and bond orders, in the DFT code, 4 runs (1 to 2 atoms): 7 to 56 s each on 4 vCPUs (AMD EPYC).", "PBE0 single points without and with spin–orbit coupling, in the DFT code, 3 runs (1 to 2 atoms): 4 to 17 s each on 4 vCPUs (AMD EPYC).", "CCSD(T) in a triple-zeta basis, and MP2 in a quadruple-zeta one, in the DFT code (2 atoms): 27 s on 8 vCPUs (AMD EPYC).", "CCSD(T) in a triple-zeta basis, and MP2 in a quadruple-zeta one, in the DFT code, 2 runs (1 atoms): 5 to 10 s each on 4 vCPUs (AMD EPYC).", "PBE0-D3(BJ) single points of the two unrelaxed fragments, in the DFT code (1 atoms): 6 s on 4 vCPUs (AMD EPYC)."]}